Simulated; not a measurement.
{"formula": "DyMgIn", "space_group": "P-62m", "property": "plasma frequency and Fermi velocity", "method": {"name": "r²SCAN", "program": "Our DFT code and BoltzTraP2 26.3.1", "known_error": "In our tests on 28 metals, its plasma frequencies missed the measured ones by 13% in the median and were mostly too high, most of all in the magnets Fe and FeSn, at 1.7 and 2.6 times the measured."}, "notes": ["BoltzTraP2 interpolated the bands from 1280 irreducible k-points. The sums over the Fermi surface are at 300 K, without spin–orbit coupling. The plasma frequency is Drude's, unscreened. All electrons are taken to have one mean free path λ, which isn't calculated. Correlations that make electrons heavier are left out.", "The remaining notes are on the crystal's structure and ground state.", "Dy is calculated as trivalent, with its 4f electrons held in the core, so their moment and levels are left out. Its PAW file is pslibrary's, regenerated with an added f projector that was set by agreement with VASP."], "caution": "The crystal's structure or ground state is in some doubt; see the notes after the results.", "structure": {"cell": {"a": 7.496, "c": 4.658}, "sites": [["Dy", "3f", 0.4348, 0, 0], ["Mg", "3g", 0.7587, 0, 0.5], ["In", "1a", 0, 0, 0], ["In", "2d", "1/3", "2/3", 0.5]], "relaxed_in": "r²SCAN", "starting_structure": "a calculated one from the Materials Project"}, "values": {"plasma_frequency_eV": 1.78, "rms_fermi_velocity_1e5_m_per_s": 4.87, "resistivity_times_mean_free_path_1e-16_ohm_m2": 78.5, "lowest_plasma_frequency_eV": 1.4, "highest_plasma_frequency_eV": 2.35, "resistivity_times_mean_free_path_along_best_axis_1e-16_ohm_m2": 46.5, "resistivity_times_mean_free_path_along_worst_axis_1e-16_ohm_m2": 119}, "ground_state": {"method": "r²SCAN", "program": "our DFT code", "energy_above_hull_meV_per_atom": 0, "magnetic_order_without_4f_moments": "none"}, "notes_on_the_results": {"notes": ["The plasma frequency is 1.40 eV in the ab plane and 2.35 along c, with a root mean square of 1.78. On their own k-mesh, these sums have 0.13 states per eV and atom at the Fermi level.", "The resistivity times λ is 119 × 10⁻¹⁶ Ω m² in the ab plane and 46.5 along c, with a harmonic mean of 78.5.", "The remaining notes are on the crystal's structure and ground state.", "Learned potentials relaxed some other structures of this formula and put them higher, and DFT didn't calculate them, so one may still be lower."]}, "run_times": {"this_property": ["Our DFT code, r²SCAN single point with band energies (9 atoms, 243 k-points, bands at 48 k-points): 25 s on 4 vCPUs (AMD EPYC).", "Our DFT code, r²SCAN single point with band energies, 8 runs (9 atoms, 243 k-points): from 11 s (bands at 96 k-points) to 46 s (bands at 1,280 k-points) on 16 vCPUs (AMD EPYC), summing to 2.9 min.", "BoltzTraP2, band interpolation and Boltzmann transport, 5 runs (9 atoms, 6 bands): from 4 s (48 irreducible k-points) to 17 s (1,280 irreducible k-points) on 4 vCPUs (AMD EPYC), summing to 34 s.", "Together these used 51 vCPU-minutes."]}}